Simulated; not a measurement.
{"series": "Loss of H from MHCl as a radical, in the gas", "what_changes": "the central atom, M", "about": "These values are gathered from the members' own records, and the series may have further members that aren't given here. A pair of members is compared in the methods that have both. The methods disagree on it if two put it in opposite orders, each by more than any stated margin, and it's otherwise too close to tell if one is within that margin. Signs are counted likewise. A percentage is null where the mean size is within the margin. Agreement between methods doesn't show that they're right.", "quantities": [{"quantity": "the reaction's enthalpy at 298 K, in kJ/mol", "methods_and_checks": ["Single points, in Gaussian bases, on PBE0-D3(BJ) structures, with shared vibrational and spin–orbit terms. CCSD(T) is in a triple-zeta basis, with MP2's correction to quadruple zeta. A member may never have been made. The check that follows covers only the members that are marked as within it. On 36 measured main-group bond enthalpies (nearly all to H, halogens or alkyls, and none of them to Ga or In), ωB97M-V is off by a mean of 10 kJ/mol (3.1%), and passes the marks that were set beforehand."], "members": [{"member": "MgHCl", "ωB97M-V": 299.3, "PBE0-D3(BJ)": 271.8, "r²SCAN-D4": 277.4, "ωB97M(2)": 281.2, "CCSD(T)": 291.6}, {"member": "ZnHCl", "note": "It's within the check.", "ωB97M-V": 337.7, "PBE0-D3(BJ)": 319.5, "r²SCAN-D4": 329.0, "ωB97M(2)": 335.8, "CCSD(T)": 342.8}, {"member": "SeHCl", "note": "It's within the check.", "ωB97M-V": 294.9, "PBE0-D3(BJ)": 289.3, "r²SCAN-D4": 291.2, "ωB97M(2)": 299.3, "CCSD(T)": 300.2}, {"member": "TeHCl", "note": "It's within the check. TeCl has a degenerate ground state, whose spin–orbit lowering (about 22 kJ/mol to first order) is treated only roughly, and may be missed in part or wholly. Every method shares that error.", "ωB97M-V": 250.9, "PBE0-D3(BJ)": 247.0, "r²SCAN-D4": 248.2, "ωB97M(2)": 255.8, "CCSD(T)": 256.8}], "agreement": {"margin": 4.0, "all methods": {"on_each_member's_sign": {"agree": 4, "disagree": 0}, "on_each_pair's_order": {"agree": 5, "disagree": 1}}, "PBE0-D3(BJ) against ωB97M-V": {"on_each_member's_sign": {"agree": 4, "disagree": 0}, "on_each_pair's_order": {"agree": 5, "disagree": 1}, "mean_difference": -13.8, "mean_absolute_difference_as_percent_of_the_mean_size": 4.7, "mean_absolute_difference_in_changes_between_members_as_percent_of_their_mean_size": 31.5}, "r²SCAN-D4 against ωB97M-V": {"on_each_member's_sign": {"agree": 4, "disagree": 0}, "on_each_pair's_order": {"agree": 5, "disagree": 1}, "mean_difference": -9.25, "mean_absolute_difference_as_percent_of_the_mean_size": 3.1, "mean_absolute_difference_in_changes_between_members_as_percent_of_their_mean_size": 23.6}, "ωB97M(2) against ωB97M-V": {"on_each_member's_sign": {"agree": 4, "disagree": 0}, "on_each_pair's_order": {"agree": 5, "disagree": 1}, "mean_difference": -2.67, "mean_absolute_difference_as_percent_of_the_mean_size": 2.5, "mean_absolute_difference_in_changes_between_members_as_percent_of_their_mean_size": 28.4}, "CCSD(T) against ωB97M-V": {"on_each_member's_sign": {"agree": 4, "disagree": 0}, "on_each_pair's_order": {"agree": 5, "disagree": 1}, "mean_difference": 2.15, "mean_absolute_difference_as_percent_of_the_mean_size": 2.0, "mean_absolute_difference_in_changes_between_members_as_percent_of_their_mean_size": 15.5}}}, {"quantity": "the length of the bond that breaks, in Å", "methods_and_checks": ["Relaxed in PBE0-D3(BJ), in the DFT code. On 33 measured gas-phase bond lengths, PBE0-D3(BJ) is off by a mean of 0.009 Å (0.5%), and passes the marks that were set beforehand."], "members": [{"member": "MgHCl", "PBE0-D3(BJ)": 1.685}, {"member": "ZnHCl", "PBE0-D3(BJ)": 1.502}, {"member": "SeHCl", "PBE0-D3(BJ)": 1.469}, {"member": "TeHCl", "PBE0-D3(BJ)": 1.661}]}]}